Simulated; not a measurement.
{"formula": "AgZn2AlSe4", "space_group": "I-42m", "property": "shifts of the vibrations at Γ with pressure", "method": {"name": "harmonic modes at Γ, from force constants by perturbation theory in r²SCAN, in cells with 2% less and more volume, with the shape and atoms relaxed", "program": "The DFT code, with our own scripts for the modes and their slopes", "known_error": "In our tests on 14 insulators without moments, half of 62 measured slopes, all under 10 cm⁻¹ per GPa, were met within 0.4, and nine in ten within 1.1."}, "notes": ["A Grüneisen parameter is −d ln ν/d ln V, and a slope is that times the frequency over the bulk modulus, both at zero pressure and 0 K.", "Under 50 cm⁻¹ neither a Grüneisen parameter nor a slope counts as a value, since a small error in the forces can change them much.", "In our tests, two codes' Grüneisen parameters differed by up to 0.15 for lines above 170 cm⁻¹, and mostly by up to 0.4 for those from 90 to 150, and none under 90 was compared. For a line near 90 cm⁻¹ that pressure softens fast, they were −5.9 and −4.4.", "Polar modes are taken at their transverse frequencies.", "The remaining notes are on the crystal's structure and ground state.", "r²SCAN puts Cu's and Ag's filled d levels too high, so such a compound's gap is typically 0.6 to 1.1 eV too narrow, and can close."], "structure": {"cell": {"a": 5.813, "c": 11.202}, "sites": [["Ag", "2a", 0, 0, 0], ["Zn", "4d", 0, 0.5, 0.25], ["Al", "2b", 0, 0, 0.5], ["Se", "8i", 0.2328, 0.2328, 0.3714]], "relaxed_in": "r²SCAN", "starting_structure": "a calculated one, made by putting other elements into a structure from the Materials Project or the Crystallography Open Database and relaxing it with the learned potential PET-OMat"}, "values": {"highest_mode_slope_cm-1_per_GPa": 7.5, "highest_mode_gruneisen_parameter": 1.31, "least_gruneisen_parameter_of_modes_from_50_cm-1": -0.3, "modes": [{"frequency_cm-1": 46, "symmetry": "E", "allowed_in": "Raman and infrared", "gruneisen_parameter": null, "slope_cm-1_per_GPa": null, "kinetic_energy_and_motion": "Ag 45%, Se 32%, Zn 23%"}, {"frequency_cm-1": 66, "symmetry": "B2", "allowed_in": "Raman and infrared", "gruneisen_parameter": 0.7, "slope_cm-1_per_GPa": 0.7, "kinetic_energy_and_motion": "Ag 65%, Se 23%"}, {"frequency_cm-1": 77, "symmetry": "B1", "allowed_in": "Raman", "gruneisen_parameter": -0.3, "slope_cm-1_per_GPa": -0.4, "kinetic_energy_and_motion": "Zn 74%, Se 26%"}, {"frequency_cm-1": 102, "symmetry": "E", "allowed_in": "Raman and infrared", "gruneisen_parameter": -0.2, "slope_cm-1_per_GPa": -0.4, "kinetic_energy_and_motion": "Se 46%, Zn 43%"}, {"frequency_cm-1": 146, "symmetry": "E", "allowed_in": "Raman and infrared", "gruneisen_parameter": 1.9, "slope_cm-1_per_GPa": 4.4, "kinetic_energy_and_motion": "Se 42%, Ag 34%, Zn 22%"}, {"frequency_cm-1": 169, "symmetry": "A1", "allowed_in": "Raman", "gruneisen_parameter": 1.4, "slope_cm-1_per_GPa": 3.8, "kinetic_energy_and_motion": "Se 100%"}, {"frequency_cm-1": 172, "symmetry": "B2", "allowed_in": "Raman and infrared", "gruneisen_parameter": 1.41, "slope_cm-1_per_GPa": 3.9, "kinetic_energy_and_motion": "Se 79%, Ag 16%"}, {"frequency_cm-1": 173, "symmetry": "A2", "allowed_in": "neither Raman nor infrared", "gruneisen_parameter": 1.5, "slope_cm-1_per_GPa": 4.1, "kinetic_energy_and_motion": "Se 100%; stretches Zn–Se"}, {"frequency_cm-1": 192, "symmetry": "B2", "allowed_in": "Raman and infrared", "gruneisen_parameter": 1.34, "slope_cm-1_per_GPa": 4.1, "kinetic_energy_and_motion": "Zn 70%, Se 27%; stretches Zn–Se"}, {"frequency_cm-1": 194, "symmetry": "E", "allowed_in": "Raman and infrared", "gruneisen_parameter": 1.99, "slope_cm-1_per_GPa": 6.1, "kinetic_energy_and_motion": "Zn 50%, Se 48%; stretches Zn–Se"}, {"frequency_cm-1": 204, "symmetry": "E", "allowed_in": "Raman and infrared", "gruneisen_parameter": 1.99, "slope_cm-1_per_GPa": 6.5, "kinetic_energy_and_motion": "Se 60%, Zn 39%; stretches Zn–Se"}, {"frequency_cm-1": 206, "symmetry": "B1", "allowed_in": "Raman", "gruneisen_parameter": 2.0, "slope_cm-1_per_GPa": 6.5, "kinetic_energy_and_motion": "Se 74%, Zn 26%; stretches Zn–Se"}, {"frequency_cm-1": 207, "symmetry": "A1", "allowed_in": "Raman", "gruneisen_parameter": 1.17, "slope_cm-1_per_GPa": 3.9, "kinetic_energy_and_motion": "Se 100%"}, {"frequency_cm-1": 348, "symmetry": "E", "allowed_in": "Raman and infrared", "gruneisen_parameter": 1.23, "slope_cm-1_per_GPa": 6.8, "kinetic_energy_and_motion": "Al 82%, Se 18%; stretches Al–Se"}, {"frequency_cm-1": 361, "symmetry": "B2", "allowed_in": "Raman and infrared", "gruneisen_parameter": 1.31, "slope_cm-1_per_GPa": 7.5, "kinetic_energy_and_motion": "Al 83%, Se 16%; stretches Al–Se"}], "bulk_modulus_GPa": 63, "percent_change_of_axes_for_1_percent_of_volume": {"a": 0.33, "c": 0.34}}, "ground_state": {"method": "r²SCAN", "program": "dft", "energy_above_hull_meV_per_atom": 10, "magnetic_order": "none"}, "notes_on_the_results": {"notes": ["A separate calculation of its harmonic spectrum, by frozen waves, found no imaginary mode at its own wavevectors."]}, "run_times": {"this_property": ["r²SCAN relaxation in a fixed cell, 5 runs (8 atoms, 200 k-points): from 12 s (1 step) to 35 s (3 steps) on 4 vCPUs, summing to 99 s.", "r²SCAN DFPT Γ-point phonons with their ground state, 3 runs (8 atoms, 75 k-points): 17 to 22 s each on 16 vCPUs (AMD EPYC), summing to 58 s.", "Together these used 22 vCPU-minutes."]}}